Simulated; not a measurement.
{"formula": "K2ZnF4", "space_group": "I4/mmm", "property": "relaxed structure and formation energy", "method": {"name": "r²SCAN", "program": "dft", "known_error": "On oxides and halides in our tests, it missed measured formation enthalpies by 0.07 eV per atom and volumes by 1% on average. Its competing phases and elements may have used any of our builds. Put on one zero, their energies agreed within 0.13 meV per atom in nine of ten, but about one magnetic run in fifty ended in another state."}, "notes": ["A learned potential took the relaxation's first steps, and DFT finished it. No distortion of lower symmetry was looked for, except any that an order of spins or orbitals brings, so the crystal may be unstable against one.", "The hull is built from a list of measured and predicted phases of these elements, in the same method. Most of those were relaxed by a learned potential and then loosely by DFT, which in a few left the potential's cell as it was.", "A label such as F1 counts that element's sites, in the structure's order.", "The formation energy is relative to bcc K, hcp Zn and F₂ molecules.", "The gap of a halide in r²SCAN is typically 25 to 35% too narrow, by our tests."], "values": {"formation_energy_eV_per_atom": -2.874, "energy_above_hull_meV_per_atom": 0, "cohesive_energy_eV_per_atom": 3.83, "band_gap_eV": 5.1, "gap_is_direct": false, "least_direct_gap_eV": 6.52, "density_g_per_cm3": 3.41, "volume_Å3_per_atom": 15.26, "magnetic_order": "none", "dimensions_of_bonding": 3, "is_polar": false, "nearest_neighbours_Å": {"Zn–F": 2.02, "K–F": 2.61}, "neighbours": {"K": "9 F (1 at 2.61, 4 at 2.77 and 4 at 2.86 Å)", "Zn": "6 F at 2.02 Å [ZnF₆ octahedron]", "F1": "2 Zn at 2.02 Å (180° apart) and 4 K at 2.77 Å", "F2": "1 Zn at 2.02 Å and 5 K (1 at 2.61 and 4 at 2.86 Å)"}, "shortest_distances_of_other_pairs_Å": {"K–Zn": 3.43, "K–K": 3.79}, "lowest_mixture_of_other_formulas": [{"formula": "K3Zn2F7", "space_group": "I4/mmm", "share_of_atoms": 0.857, "formation_energy_eV_per_atom": -2.859, "structure_is_from": "the Materials Project"}, {"formula": "KF", "space_group": "Fm-3m", "share_of_atoms": 0.143, "formation_energy_eV_per_atom": -2.929, "structure_is_from": "the Materials Project"}], "energy_above_that_mixture_meV_per_atom": -5}, "measured": ["Measured at an unlisted temperature: a = 4.058 Å and c = 13.109 Å (Zeitschrift für Kristallographie 153, 189, 1980; COD 8103552). The relaxed volume is 1.0% smaller. In the measured cell, the relaxed fractional coordinates put every atom within 0.02 Å of its measured place.", "Measured: volume 15.42 Å³/atom (diffraction)."], "structure": {"cell": {"a": 4.047, "c": 13.049}, "sites": [["K", "4e", 0, 0, 0.3549], ["Zn", "2a", 0, 0, 0], ["F", "4c", 0, 0.5, 0], ["F", "4e", 0, 0, 0.1548]], "relaxed_in": "r²SCAN", "before_relaxation": {"source": "a measured one from the Crystallography Open Database", "space_group": "I4/mmm", "cell": {"a": 4.058, "c": 13.109}, "sites": [["K", "4e", 0, 0, 0.3538], ["Zn", "2a", 0, 0, 0], ["F", "4c", 0, 0.5, 0], ["F", "4e", 0, 0, 0.1546]]}}, "notes_on_the_results": {"notes": ["Through its 6 F, Zn shares corners with 4 Zn (Zn–F–Zn 180°). That count leaves out K.", "Learned potentials relaxed some other structures of this formula and put them higher, and DFT didn't calculate them. The nearest are in space groups Pna2_1 and Pnma, and are estimated to lie about 80 and 90 meV per atom higher.", "The relaxed crystal is itself among the listed phases, one from the Materials Project, and the Materials Project or the COD lists a sample in its space group.", "No moments survive from a start with parallel spins.", "The band gap is indirect, from the zone-boundary point k = (0.5, 0.5, 0.5) to Γ. The least direct gap lies at a point near k = (0.04, 0, 0). Here k is in the reciprocal axes of the conventional cell."]}, "run_times": {"relaxation_and_ground_state": ["r²SCAN single point, 2 runs (7 atoms): 5 s (400 k-points) and 6 s (100 k-points, spin-polarised) on 4 vCPUs (AMD EPYC).", "r²SCAN relaxation (7 atoms, 100 k-points, 4 steps): 6 s on 4 vCPUs (AMD EPYC).", "r²SCAN single point with band energies, 3 runs (7 atoms, 100 k-points): from 3 s (bands at 7 k-points) to 6 s (bands at 60 k-points) on 4 vCPUs (AMD EPYC), summing to 12 s.", "Together these used 1.9 vCPU-minutes."]}}